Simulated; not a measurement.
{"formula": "LaRu2Si2", "space_group": "I4/mmm", "property": "vacancy", "of": {"defect": "Ru vacancy", "charge": 0}, "method": {"name": "r²SCAN supercell, relaxed in a fixed cell", "program": "dft", "known_error": "In 25 pure metals the vacancy's energy was 0.3 eV from the measured one on average and up to 1.1 eV off; no alloy or metallic compound was checked, and of magnetic compounds only two oxides, whose O vacancies were 0.3 and 0.9 eV too high."}, "notes": ["It is in a supercell of 50 atoms that repeats every 9.5 Å.", "In the compound the chemical potential of Ru is at most its element's, and wherever it is lower, the vacancy costs less by as much."], "structure": {"cell": {"a": 4.228, "c": 10}, "sites": [["La", "2a", 0, 0, 0], ["Ru", "4d", 0, 0.5, 0.25], ["Si", "4e", 0, 0, 0.3583]], "relaxed_in": "r²SCAN", "starting_structure": "a calculated one from the Materials Project"}, "values": {"formation_energy_with_its_atom_put_in_its_element_eV": 2.7, "the_same_with_no_atom_moved_eV": 2.84, "element_as": "hcp Ru (space group P6_3/mmc)", "change_of_net_moment_muB": 0.0}, "ground_state": {"method": "r²SCAN", "program": "dft", "energy_above_hull_meV_per_atom": 0, "magnetic_order": "none"}, "notes_on_the_results": {"notes": ["Relaxing moves the nearest atoms: 4 Si by 0.11 Å inwards.", "A learned potential (PET-OMat) gave DFT its first guess, and found no other low minimum by pushing the atoms around this vacancy."]}, "run_times": {"this_property": ["The learned potential PET-OMat, relaxations of a supercell with a vacancy (49 atoms, 1 defect position): 18 s on 16 vCPUs (Intel Xeon).", "r²SCAN relaxation in a fixed cell, 2 runs (3×3×3 k-mesh): 39 s (50 atoms, 4 steps) and 52 s (49 atoms, 5 steps) on 16 vCPUs (AMD EPYC).", "r²SCAN single point, 5 runs: from 21 s (5 atoms, 1,750 k-points) to 3.5 min (49 atoms, 175 k-points) on 16 vCPUs (AMD EPYC), summing to 7.2 min.", "r²SCAN single point (5 atoms, 270 k-points): 10 s on 4 vCPUs (AMD EPYC).", "Together these used 2.4 vCPU-hours.", "Its runs, timed or not, include those on the perfect crystal, but not any shared ones behind its element's energy."]}}